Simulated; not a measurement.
{"formula": "SrGaO(BO3)", "space_group": "Pbam", "property": "electric field gradients and quadrupole couplings", "method": {"name": "r²SCAN", "program": "dft", "known_error": "In our tests on 74 crystals, 83 quadrupole couplings of various elements lay typically 10% from the measured ones, and within 25% four times in five, though small ones can be far off."}, "notes": ["The gradients are for atoms at rest. Vzz is the tensor's principal value of largest size. A coupling is the size of eQVzz/h, for the isotope's tabulated quadrupole moment Q (Stone, IAEA, INDC(NDS)-0833, 2021). A site's number counts its element's sites in the structure's order.", "The remaining notes are on the crystal's structure and ground state.", "The gap in r²SCAN is typically 20 to 30% too narrow, by our tests."], "caution": "Some of these results are doubtful; see the notes after them.", "structure": {"cell": {"a": 9.036, "b": 15.44, "c": 5.912}, "sites": [["Sr", "4g", 0.0726, 0.121, 0], ["Sr", "4h", 0.2138, 0.9796, 0.5], ["Ga", "8i", 0.0379, 0.6536, 0.2493], ["B", "4g", 0.2063, 0.425, 0], ["B", "4h", 0.0178, 0.1873, 0.5], ["O", "4g", 0.1547, 0.6454, 0], ["O", "4g", 0.1614, 0.9674, 0], ["O", "4h", 0.0294, 0.0993, 0.5], ["O", "4h", 0.1229, 0.6078, 0.5], ["O", "8i", 0.0105, 0.2309, 0.2956], ["O", "8i", 0.1406, 0.4034, 0.2037]], "relaxed_in": "r²SCAN", "starting_structure": "a calculated one from the Materials Project"}, "values": {"sites": {"Sr1": {"Vzz_1e21_V_per_m2": 6.73, "asymmetry": 0.36, "isotope": "87Sr", "quadrupole_coupling_size_MHz": 49.6, "highest_NQR_line_MHz": 8.18}, "Sr2": {"Vzz_1e21_V_per_m2": 6.82, "asymmetry": 0.59, "isotope": "87Sr", "quadrupole_coupling_size_MHz": 50.3, "highest_NQR_line_MHz": 8.15}, "Ga": {"Vzz_1e21_V_per_m2": -3.87, "asymmetry": 0.48, "Vzz_axis": "at 33° to its shortest bond (to O)", "isotope": "69Ga", "quadrupole_coupling_size_MHz": 16.0, "highest_NQR_line_MHz": 8.31}, "B1": {"Vzz_1e21_V_per_m2": 2.57, "asymmetry": 0.26, "isotope": "11B", "quadrupole_coupling_size_MHz": 2.52, "highest_NQR_line_MHz": 1.28}, "B2": {"Vzz_1e21_V_per_m2": 2.56, "asymmetry": 0.26, "isotope": "11B", "quadrupole_coupling_size_MHz": 2.52, "highest_NQR_line_MHz": 1.27}, "O1": {"Vzz_1e21_V_per_m2": -7.4, "asymmetry": 0.67, "isotope": "17O", "quadrupole_coupling_size_MHz": 4.58, "highest_NQR_line_MHz": 1.28}, "O2": {"Vzz_1e21_V_per_m2": 4.54, "asymmetry": 0.81, "isotope": "17O", "quadrupole_coupling_size_MHz": 2.81, "highest_NQR_line_MHz": 0.767}, "O3": {"Vzz_1e21_V_per_m2": 4.58, "asymmetry": 0.78, "isotope": "17O", "quadrupole_coupling_size_MHz": 2.84, "highest_NQR_line_MHz": 0.779}, "O4": {"Vzz_1e21_V_per_m2": -7.26, "asymmetry": 0.77, "isotope": "17O", "quadrupole_coupling_size_MHz": 4.49, "highest_NQR_line_MHz": 1.23}, "O5": {"Vzz_1e21_V_per_m2": 7.33, "asymmetry": 0.25, "isotope": "17O", "quadrupole_coupling_size_MHz": 4.54, "highest_NQR_line_MHz": 1.34}, "O6": {"Vzz_1e21_V_per_m2": 7.24, "asymmetry": 0.05, "isotope": "17O", "quadrupole_coupling_size_MHz": 4.48, "highest_NQR_line_MHz": 1.34}}}, "ground_state": {"method": "r²SCAN", "program": "dft", "energy_above_hull_meV_per_atom": 5, "magnetic_order": "none"}, "notes_on_the_results": {"notes": ["By Löwdin's projections, Ga's p orbital along the axis of Vzz holds 0.40 electrons, and the two across it 0.41 each on average. These counts move charge from anions to cations, so they compare only between sites with like neighbours, and to about 0.03 electron. In our tests an imbalance of under 0.2 electron followed the gradient poorly.", "Where the asymmetry is near 1, Vzz's sign and axis say little.", "The remaining notes are on the crystal's structure and ground state.", "The crystal's relaxation began in space group P2_12_12 with 56 atoms in the primitive cell, and ended within 0.03 Å of the higher symmetry of space group Pbam.", "The crystal lies 5 meV per atom above another structure of this formula, a measured one (COD 1511162) in space group Pccn."]}, "run_times": {"this_property": ["r²SCAN single point with electric field gradients (56 atoms, 60 k-points): 38 s on 16 vCPUs (AMD EPYC).", "r²SCAN single point (56 atoms, 60 k-points): 66 s on 16 vCPUs (AMD EPYC).", "Together these used 28 vCPU-minutes."]}}